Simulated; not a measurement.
{"formula": "GdAlO3", "space_group": "R-3c", "property": "magnetic ordering temperature, exchange couplings and magnons", "method": {"name": "r²SCAN fit to collinear orders' energies, with a classical Monte Carlo", "program": "The DFT code and UppASD 6.0.2", "known_error": "Our tests had too few crystals with such spins to give its error."}, "notes": ["The couplings are from the energies of collinear orders, with the relaxed crystal held. 12 runs were made, in cells of up to 20 atoms. The k-meshes have 48 to 108 points.", "The magnons are from linear spin-wave theory without anisotropy.", "The Curie–Weiss temperature is much rougher than an ordering temperature, and can have the wrong sign where couplings compete.", "A coupling's neighbours are the number of such pairs that an atom of its first site has, on average.", "With the same couplings, quantum spins S would have mean-field and Curie–Weiss temperatures (S + 1)/S times as large as these classical ones.", "The model leaves out the spins' dipolar energy, which matters where they order at a few kelvin.", "The remaining notes are on the crystal's structure and ground state.", "The gap in r²SCAN is typically 20 to 30% too narrow, by our tests.", "r²SCAN can choose the wrong magnetic order, or give one to a crystal that really has none."], "values": {"neel_temperature_K": 7.6, "mean_field_temperature_K": 10, "curie_weiss_temperature_K": -7.7, "model_keeps_the_order": true, "magnon_bandwidth_meV": 0.8, "fastest_magnon_speed_km_per_s": 0.26, "slowest_magnon_speed_km_per_s": 0.2, "mean_spins_with_what_they_induce_μB": {"Gd": 7.0}, "chief_couplings": [{"pair": "Gd–Gd", "distance_Å": 3.72, "neighbours": 6, "spins": "opposed", "J_meV": -0.38}, {"pair": "Gd–Gd", "distance_Å": 5.23, "neighbours": 6, "spins": "parallel", "J_meV": -0.02}, {"pair": "Gd–Gd", "distance_Å": 5.29, "neighbours": 6, "spins": "parallel", "J_meV": 0.07}, {"pair": "Gd–Gd", "distance_Å": 6.37, "neighbours": 2, "spins": "opposed", "J_meV": -0.01}, {"pair": "Gd–Gd", "distance_Å": 7.44, "neighbours": 6, "spins": "parallel", "J_meV": 0.0}]}, "measured": ["Measured on GdAlO3 (Pnma): Curie-Weiss temperature -4.8 K.", "Measured on GdAlO3 (Pnma): Curie-Weiss temperature -4.81 K.", "Measured on GdAlO3 (Pnma): Néel temperature 3.9 K.", "Measured on GdAlO3 (Pnma): Néel temperature 3.89 K (magnetic susceptibility).", "Measured on GdAlO3 (phase not stated): Néel temperature 3.878 K (orthorhombic)."], "structure": {"cell": {"a": 5.29, "c": 12.74}, "sites": [["Gd", "6a", 0, 0, 0.25], ["Al", "6b", 0, 0, 0], ["O", "18e", 0.4347, 0, 0.25]], "relaxed_in": "r²SCAN", "starting_structure": "a calculated one from the Open Quantum Materials Database"}, "ground_state": {"method": "r²SCAN", "program": "dft", "energy_above_hull_meV_per_atom": 10, "magnetic_order": "antiferromagnetic"}, "notes_on_the_results": {"notes": ["They are fitted to E = −Σ J e·e over pairs of unit vectors, so a positive J favours parallel spins. There are 5 couplings, out to 7.4 Å, which take in those of longer bonds. The fit has no separate term for one bond within that reach. The fit misses the energies by 0.00 meV per spin, where those energies span 2.3 meV per spin.", "All of one atom's couplings add up to: Gd +2.60 meV. In such a sum each counts as positive where it favours this order. In the model, parallel spins lie 2.3 meV per spin above this order, with the structure held.", "In the model this order is stable against every small turn, so no spiral, canting or other order lies lower.", "The remaining notes are on the crystal's structure and ground state.", "The crystal lies 10 meV per atom above another structure of this formula, a measured one (COD 2014561) in space group Pnma."]}, "run_times": {"this_property": ["r²SCAN single point, 11 runs (spin-polarised): from 11 s (10 atoms, 108 k-points) to 38 s (20 atoms, 63 k-points) on 4 vCPUs, summing to 4.2 min.", "r²SCAN single point (20 atoms, 63 k-points, spin-polarised): 9 s on 16 vCPUs (AMD EPYC).", "UppASD, classical Heisenberg Monte Carlo temperature scan with the model's ground state and spin waves (2 spins and 26 couplings per cell, supercells of some thousands of spins): 20 s on 16 vCPUs (AMD EPYC).", "Together these used 24 vCPU-minutes."]}}